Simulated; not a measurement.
{"formula": "TlAg2Np3S8", "space_group": "R3m", "property": "relaxed structure and formation energy", "method": {"name": "r²SCAN+rVV10", "program": "dft", "known_error": "On compounds of Pa to Cm in our tests, with or without rVV10, it missed over 50 measured formation enthalpies by 0.07 to 0.08 eV per atom and 147 volumes by 2.2% on average."}, "notes": ["The values with spin–orbit coupling rest on a further run, with no atom moved and the spins started along c. All the others leave it out. With Pa to Cm we haven't tested the coupling's effect on the formation energy against measurement, and it can differ much between functionals and between programs.", "The hull is built from a list of measured and predicted phases of these elements, in the same method. Most of those were relaxed by a learned potential and then loosely by DFT, which in a few left the potential's cell as it was.", "In our tests the cohesive energies of 22 transition metals missed by 0.4 eV per atom on average, and a compound carries its elements' errors in proportion.", "In our tests the cohesive energies of Th to Cm missed by up to 1 eV per atom.", "Without spin–orbit coupling, which lowers free atoms of Tl, Pb, Bi and Po, the cohesive energy is too high.", "The states at the Fermi level are averaged over about 0.1 eV.", "A label such as Ag1 counts that element's sites, in the structure's order.", "The formation energy is relative to hcp Tl, fcc Ag, α-Np and orthorhombic S₈.", "Our list of phases has no other structure of this formula, so none was compared.", "A partly filled 5f shell has several states in r²SCAN, and a calculation can end in one that is up to 0.1 eV per atom above the lowest, with another gap and another ranking of the magnetic orders.", "The moments on neptunium are the spins alone, without the orbital moment, which opposes the spin and is usually as large or larger. The real moments on neptunium, and their order, may be quite different, or they may vanish.", "Neptunium has no stable isotope, so this crystal is radioactive.", "r²SCAN puts the filled 5f levels of neptunium too high and the empty ones too low, which can close a gap, and then makes its magnetic order unreliable.", "r²SCAN+rVV10 can give a metal moments that are too large, or that the real one lacks, and can choose the wrong order."], "caution": "Some of these results are doubtful; see the notes after them.", "structure": {"cell": {"a": 8.233, "c": 17.711}, "sites": [["Tl", "3a", 0, 0, 0], ["Ag", "3a", 0, 0, 0.1725], ["Ag", "3a", 0, 0, 0.5425], ["Np", "9b", 0.1682, 0.8318, 0.391], ["S", "3a", 0, 0, 0.3147], ["S", "3a", 0, 0, 0.8035], ["S", "9b", 0.1468, 0.8532, 0.6373], ["S", "9b", 0.1713, 0.8287, 0.13]], "relaxed_in": "r²SCAN+rVV10", "before_relaxation": {"source": "a calculated one from the Alexandria database", "space_group": "R3m", "cell": {"a": 8.278, "c": 18.119}, "sites": [["Tl", "3a", 0, 0, 0], ["Ag", "3a", 0, 0, 0.1784], ["Ag", "3a", 0, 0, 0.5349], ["Np", "9b", 0.169, 0.831, 0.392], ["S", "3a", 0, 0, 0.3187], ["S", "3a", 0, 0, 0.8007], ["S", "9b", 0.138, 0.862, 0.6439], ["S", "9b", 0.171, 0.829, 0.1277]]}}, "values": {"formation_energy_eV_per_atom": -1.193, "energy_above_hull_meV_per_atom": 97, "cohesive_energy_eV_per_atom": 4.62, "band_gap_eV": 0.0, "states_at_fermi_level_per_eV_per_atom": 0.22, "unenhanced_sommerfeld_coefficient_mJ_per_K2_per_mol_of_atoms": 0.52, "density_g_per_cm3": 6.65, "volume_Å3_per_atom": 24.75, "magnetic_order": "ferromagnetic", "kind_of_order_is_decided_in_this_method": false, "net_moment_μB_per_formula_unit": 9.19, "formation_energy_with_spin_orbit_eV_per_atom": -1.176, "band_gap_with_spin_orbit_eV": 0.0, "states_at_fermi_level_with_spin_orbit_per_eV_per_atom": 0.22, "dimensions_of_bonding": 3, "is_polar": true, "nearest_neighbours_Å": {"Ag–S": 2.52, "Np–S": 2.68, "Tl–S": 2.71}, "neighbours": {"Tl": "6 S (3 at 2.71 and 3 at 3.36 Å) and 1 Ag at 3.06 Å [1 more S at 3.48 Å]", "Ag1": "4 S (1 at 2.52 and 3 at 2.56 Å) and 1 Tl at 3.06 Å [AgS₄ tetrahedron]", "Ag2": "6 S (3 at 2.68 and 3 at 2.70 Å) [AgS₆ octahedron, angles 85 to 96°]", "Np": "6 S at 2.68 to 2.75 Å [NpS₆ octahedron, angles 80 to 99°]", "S1": "1 Ag at 2.52 Å and 3 Np at 2.75 Å", "S2": "3 Np at 2.74 Å", "S3": "1 Ag at 2.68 Å, 1 Tl at 2.71 Å and 2 Np at 2.72 Å", "S4": "2 Ag at 2.56 and 2.70 Å, 2 Np at 2.68 Å and 1 Tl at 3.36 Å"}, "shortest_distances_of_other_pairs_Å": {"Ag–Np": 3.6}, "lowest_mixture_of_other_formulas": [{"formula": "TlAgNpS3", "space_group": "Cmcm", "share_of_atoms": 0.429, "formation_energy_eV_per_atom": -1.118, "structure_is_from": "OQMD"}, {"formula": "Np2S5", "space_group": "Pbcn", "share_of_atoms": 0.35, "formation_energy_eV_per_atom": -1.608, "structure_is_from": "the Materials Project"}, {"formula": "Np3S5", "space_group": "Pnma", "share_of_atoms": 0.114, "formation_energy_eV_per_atom": -2.07, "structure_is_from": "the Materials Project"}, {"formula": "Ag2S", "space_group": "P2_1/c", "share_of_atoms": 0.107, "formation_energy_eV_per_atom": -0.107, "structure_is_from": "the Materials Project"}], "energy_above_that_mixture_meV_per_atom": 97}, "notes_on_the_results": {"notes": ["DFT reaches this structure both by itself and after a learned potential has taken the relaxation's first steps. No distortion of lower symmetry was looked for, except any that an order of spins or orbitals brings, so the crystal may be unstable against one.", "Through its 6 S, Tl shares a face with 1 Ag, edges with 6 Np, and corners with 6 Ag. Through its 4 S, Ag1 shares a face with 1 Tl, and corners with 3 Ag (Ag–S–Ag 132°) and 9 Np. Through its 6 S, Ag2 shares edges with 6 Np, and corners with 6 Tl and 3 Ag (Ag–S–Ag 132°). Through its 6 S, Np shares edges with 2 Tl, 2 Ag and 4 Np, and corners with 3 Ag.", "The magnetic order is undecided, since an order that lay near or below parallel spins in rougher runs has no final run on this structure.", "A distortion to a lower symmetry shifts atoms by up to 0.01 Å, which is averaged out in the structure that is given."]}, "run_times": {"relaxation_and_ground_state": ["The learned potential PET-OMat, first guess at the structure, which DFT may not use (14 atoms): 16 s on 4 vCPUs (AMD EPYC).", "r²SCAN+rVV10 single point, 2 runs (14 atoms, 3×3×3 k-mesh, spin-polarised): 8.3 to 8.6 min each on 4 vCPUs (Intel Xeon).", "r²SCAN+rVV10 single point, 15 runs (spin-polarised): from 48 s (14 atoms, 98 k-points, light settings) to 73 min (14 atoms, 252 k-points) on 16 vCPUs, summing to 4.7 h.", "r²SCAN+rVV10 single point, 4 runs (28 atoms, spin-polarised): from 11 min (126 k-points) to 17 min (64 k-points, light settings) on 32 vCPUs, summing to 57 min.", "r²SCAN+rVV10 relaxation, 2 runs (14 atoms, spin-polarised): 4.0 min (50 k-points, 8 steps) and 8.1 min (5×5×5 k-mesh, 13 steps) on 16 vCPUs (Intel Xeon).", "r²SCAN+rVV10 relaxation (28 atoms, 60 k-points, spin-polarised, 8 steps): 91 min on 32 vCPUs (Intel Xeon).", "r²SCAN+rVV10 relaxation, with its SCF unconverged (28 atoms, 60 k-points, spin-polarised): 8.1 min on 16 vCPUs (Intel Xeon).", "r²SCAN+rVV10 single point, with its SCF unconverged, 2 runs (28 atoms, spin-polarised): 17 min (64 k-points, light settings) and 45 min (126 k-points) on 16 vCPUs (Intel Xeon).", "r²SCAN+rVV10 single point with band energies, 3 runs (14 atoms, 252 k-points, spin-polarised): from 8.7 min (bands at 22 k-points) to 9.7 min (bands at 185 k-points) on 16 vCPUs (AMD EPYC), summing to 28 min.", "r²SCAN+rVV10 single point with density of states (14 atoms, 60 k-points, 480-point k-mesh for the density of states, spin-polarised): 10 min on 16 vCPUs (Intel Xeon).", "r²SCAN+rVV10+SOC single point with density of states (14 atoms, 60 k-points, 480-point k-mesh for the density of states): 59 min on 16 vCPUs (Intel Xeon).", "Together these used 204 vCPU-hours."]}}